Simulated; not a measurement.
{"material": "amorphous SiO₂/largely crystalline HfO₂ with an oxide layer of In, at 10.9×10¹⁴ cations/cm²", "family": "thinner and thicker dipole layers between amorphous silica and largely crystalline hafnia", "design": {"dopant": "In", "codopant": null, "share": 50, "cations": 12}, "added_cations_1e14_per_cm2": {"In": 10.88}, "method": "Learned potentials made this structure. NEP89 quenched the two films, and PET-MAD relaxed them, and then, with every mass set to 25 u, melted the middle of the stack at 5000 K, held it at 3200 K for 4.5 ps, cooled it to 1400 K in 9 ps and then to 100 K, and relaxed it. r²SCAN at 500 eV (PAW, Γ point, dipole correction) then relaxed it for up to 12 steps, towards 0.12 eV/Å. Atoms tagged 0 stayed where the potentials put them, and those tagged 2 moved as one body. The undoped stacks' and crystalline oxides' values were calculated beforehand in the DFT code, with the same PAW files. A threshold shift is the vacuum step of a blank, which is the same stack with a layer of HfO₂, less this stack's. The blank's layer has as many cations as this one. What HSE06 adds to the blank is taken from a blank with eight. No cell was tested for whether bonds still join the silica to the hafnia.", "check_against_measurements": "At this dose the method failed its check. With La, Al and Y, mean shifts from the blank were 0.37 V off, where predicting no shift gives 0.29, though the three came out in the measured order. From the stack with no layer, which wasn't the check's zero, they were 0.20 V off. The measured values were interpolated or scaled from other doses, and the other elements and quantities are unchecked at this one. No measured shift was compared for In.", "limits": "There is no silicon channel, gate metal or fixed charge, and the layer was put at the interface by hand. The potentials have no explicit long-range electrostatics. PET-MAD's energies favour large dipoles more than r²SCAN's do, so it probably exaggerates differences between layers. The slab's free faces can set its gap. The melt's height is fixed by an assumed volume for each oxide, which the added thickness mostly repeats.", "note": "This is one small glass. Its step scatters from glass to glass by 0.6 to 1.2 V, depending on the layer, so only the mean of many is a prediction. A state's shares are as the DFT code divides it among the atoms, and another division would give other shares.", "zero_of_the_shifts": "The blank only adds HfO₂ to HfO₂, which should shift nothing, yet its vacuum step lies 0.41 ± 0.05 V from that of the stack with no layer, for an unknown cause. So the zero of these shifts is unsure by about that much, and those from the blank were mostly more negative than the measured ones. This layer's mean shift is negative from the blank and positive from the stack with no layer, so the calculation doesn't show which way it moves a threshold.", "threshold_shift_of_all_cells_V": {"mean": -0.212, "standard_error": 0.07, "cells": 126, "mean_from_the_stack_with_no_layer": 0.197}, "r2SCAN": {"vacuum_step_hafnia_less_silica_eV": -0.965, "slab_gap_eV": 2.835, "highest_filled_state_shares": {"O": 0.95, "Si": 0.0, "Hf": 0.05, "In": 0.0}, "lowest_empty_state_shares": {"O": 0.57, "Si": 0.02, "Hf": 0.05, "In": 0.36}, "threshold_shift_V": -0.504, "largest_force_left_eV_per_angstrom": 0.084, "dopants": {"In": {"effective_coordination_number": 5.09, "oxygen_bond_angstrom": 2.141, "share_of_its_oxygens_on_Si": 0.37, "share_of_its_oxygens_on_Hf": 0.63}}, "Si_O_Si_bridges": 41, "oxygens_on_one_Si": 14, "O_O_bonds": 0}, "structure_from_the_learned_potentials": {"cell_angstrom": [10.5, 10.5, 30.0], "elements": "O O Si O O O O O O O Si O O O Si Si O O Si Si O O Si Si O O Si O Si Si O Si Si Si Si Si O Si Si O Si O Si O O O O O Si O O O O O O Si O O O O O O O Si O O Si O O O O O O Hf Hf Hf O O O Hf O O O O O Hf O O O Hf Hf Hf O O O Hf O O O O O Hf O O O O O O O Hf O O O O Hf O Hf O O Hf Hf O O O Hf O O O O O Hf O Hf Hf Hf Hf O Hf O O O Hf O Hf O O O O O O O O O In In In O O O O O In In In In In O In In O In O In O", "tags": "101000101101001011110110100000111000111111111010111100001000001000010111221122212111221111121222212112122121221211111212211122222221111211122221111111111111111111111111111111", "positions_angstrom": [[8.393, 8.639, 10.034], [10.096, 2.97, 6.05], [0.616, 10.447, 11.333], [10.276, 7.886, 8.173], [8.275, 9.634, 7.53], [0.673, 5.413, 7.291], [8.566, 5.644, 9.97], [6.567, 9.819, 5.385], [0.637, 5.901, 9.602], [3.575, 1.879, 13.501], [7.968, 6.648, 6.399], [8.269, 2.398, 12.014], [10.433, 0.871, 7.594], [6.603, 4.826, 8.391], [8.705, 8.584, 11.616], [10.237, 1.318, 6.04], [7.906, 4.63, 13.27], [10.267, 3.345, 13.532], [7.65, 9.19, 14.238], [3.07, 6.069, 12.853], [8.426, 7.992, 5.543], [3.728, 0.564, 10.554], [7.12, 3.592, 12.278], [3.906, 7.888, 7.949], [3.321, 4.488, 13.144], [9.047, 0.356, 5.415], [1.273, 0.52, 8.425], [5.052, 3.951, 6.569], [8.095, 9.594, 5.917], [8.754, 8.41, 8.481], [6.694, 4.195, 10.856], [4.707, 7.556, 10.833], [3.413, 1.967, 9.863], [2.573, 0.771, 5.885], [4.541, 2.48, 7.02], [5.128, 10.182, 6.05], [3.9, 6.858, 13.946], [9.877, 2.685, 12.101], [7.317, 1.092, 15.957], [9.604, 7.339, 12.16], [6.936, 5.433, 9.864], [4.904, 8.688, 11.923], [4.046, 3.152, 12.603], [3.575, 3.084, 11.043], [1.449, 6.416, 13.048], [2.347, 10.496, 7.321], [8.653, 2.01, 16.072], [4.578, 6.407, 7.8], [9.913, 4.785, 9.699], [10.212, 4.011, 11.116], [6.082, 6.714, 10.388], [0.385, 1.531, 11.614], [7.896, 7.128, 7.968], [5.435, 1.147, 6.732], [3.135, 2.264, 6.224], [9.962, 4.317, 7.012], [7.488, 8.86, 12.647], [4.354, 2.448, 8.626], [2.32, 7.533, 7.71], [6.473, 6.124, 6.042], [8.878, 5.3, 6.289], [1.109, 0.936, 5.204], [4.124, 8.283, 9.481], [0.96, 6.769, 8.185], [9.624, 3.639, 8.459], [4.681, 8.892, 6.935], [5.628, 5.337, 7.192], [1.925, 1.853, 9.134], [3.78, 10.468, 5.126], [9.71, 9.838, 11.868], [6.633, 8.379, 15.261], [0.861, 10.116, 9.748], [5.831, 5.578, 22.864], [7.086, 2.076, 24.445], [0.713, 2.063, 20.61], [8.786, 0.129, 19.382], [8.554, 5.58, 23.05], [5.832, 2.077, 22.863], [5.794, 0.327, 24.82], [5.986, 9.272, 20.828], [5.792, 7.333, 24.819], [4.301, 2.121, 19.289], [9.742, 5.839, 15.047], [7.171, 0.126, 17.275], [0.539, 3.829, 24.811], [9.67, 7.328, 23.338], [1.442, 8.343, 15.479], [1.697, 1.737, 18.666], [7.072, 0.684, 20.325], [5.838, 9.042, 17.294], [3.406, 0.324, 19.192], [7.088, 9.075, 24.445], [9.867, 0.343, 21.102], [3.306, 2.079, 23.059], [5.834, 9.073, 22.862], [9.668, 3.828, 23.337], [0.54, 0.328, 24.812], [10.122, 8.975, 19.27], [8.556, 9.077, 23.051], [5.09, 7.376, 21.166], [9.878, 5.398, 19.072], [4.418, 7.331, 23.349], [4.358, 7.703, 16.981], [8.235, 7.326, 24.868], [2.98, 3.828, 24.871], [9.938, 7.3, 21.157], [5.792, 3.831, 24.82], [4.591, 3.86, 21.279], [8.233, 3.828, 24.864], [1.831, 9.077, 24.445], [1.836, 3.77, 20.36], [0.538, 7.328, 24.812], [4.61, 5.428, 19.067], [9.793, 7.351, 17.327], [5.755, 5.459, 20.764], [4.642, 0.339, 21.158], [3.722, 1.421, 15.652], [0.582, 5.572, 22.855], [9.889, 3.705, 21.23], [1.832, 5.576, 24.444], [7.087, 5.578, 24.445], [7.144, 3.761, 21.217], [4.9, 9.179, 19.144], [4.18, 0.156, 17.19], [9.669, 0.329, 23.339], [3.304, 9.081, 23.059], [2.979, 0.329, 24.874], [3.304, 5.58, 23.058], [0.578, 2.076, 22.857], [8.235, 0.327, 24.866], [4.42, 0.329, 23.35], [7.501, 5.855, 19.847], [0.312, 1.844, 17.151], [0.974, 8.943, 20.744], [8.815, 7.28, 19.253], [4.42, 3.831, 23.348], [2.105, 7.268, 20.582], [5.806, 2.254, 20.66], [7.274, 7.742, 17.815], [0.581, 9.074, 22.857], [8.552, 2.077, 23.051], [1.833, 2.078, 24.443], [2.978, 7.328, 24.872], [8.471, 3.956, 19.747], [2.181, 9.092, 18.665], [2.109, 5.68, 18.078], [7.38, 4.94, 16.334], [9.853, 0.123, 17.482], [7.767, 8.846, 20.087], [7.421, 0.252, 14.553], [9.126, 8.643, 14.711], [1.655, 9.715, 12.378], [9.599, 2.148, 19.167], [8.091, 6.928, 15.98], [10.052, 5.439, 12.941], [0.827, 5.558, 20.725], [1.758, 1.253, 15.956], [3.861, 3.282, 16.77], [3.598, 6.452, 11.353], [6.805, 3.133, 18.834], [5.684, 3.115, 12.856], [3.398, 7.205, 18.828], [8.819, 3.859, 15.163], [3.81, 10.332, 12.454], [5.865, 3.737, 17.085], [0.475, 8.329, 13.627], [10.491, 3.716, 16.62], [0.61, 9.036, 17.237], [0.405, 5.63, 17.007], [5.98, 2.015, 15.803], [3.132, 3.85, 18.708], [4.017, 10.133, 14.542], [3.511, 8.29, 15.233], [1.944, 0.273, 20.738]]}, "structure_after_r2SCAN": {"cell_angstrom": [10.5, 10.5, 30.0], "elements": "O O Si O O O O O O O Si O O O Si Si O O Si Si O O Si Si O O Si O Si Si O Si Si Si Si Si O Si Si O Si O Si O O O O O Si O O O O O O Si O O O O O O O Si O O Si O O O O O O Hf Hf Hf O O O Hf O O O O O Hf O O O Hf Hf Hf O O O Hf O O O O O Hf O O O O O O O Hf O O O O Hf O Hf O O Hf Hf O O O Hf O O O O O Hf O Hf Hf Hf Hf O Hf O O O Hf O Hf O O O O O O O O O In In In O O O O O In In In In In O In In O In O In O", "tags": "101000101101001011110110100000111000111111111010111100001000001000010111221122212111221111121222212112122121221211111212211122222221111211122221111111111111111111111111111111", "positions_angstrom": [[8.421, 8.643, 10.025], [10.096, 2.97, 6.05], [0.678, 10.401, 11.294], [10.276, 7.886, 8.173], [8.275, 9.634, 7.53], [0.673, 5.413, 7.291], [8.608, 5.644, 9.948], [6.567, 9.819, 5.385], [0.67, 5.898, 9.6], [3.735, 1.747, 13.427], [7.968, 6.648, 6.399], [8.328, 2.358, 11.978], [10.433, 0.871, 7.594], [6.603, 4.826, 8.391], [8.808, 8.525, 11.578], [10.237, 1.318, 6.04], [8.034, 4.598, 13.227], [10.386, 3.267, 13.452], [7.812, 9.102, 14.161], [3.172, 5.911, 12.803], [8.426, 7.992, 5.543], [3.754, 0.483, 10.458], [7.207, 3.575, 12.262], [3.906, 7.888, 7.949], [3.29, 4.322, 13.097], [9.047, 0.356, 5.415], [1.273, 0.52, 8.425], [5.052, 3.951, 6.569], [8.095, 9.594, 5.917], [8.754, 8.41, 8.481], [6.767, 4.169, 10.841], [4.749, 7.467, 10.808], [3.433, 1.914, 9.835], [2.573, 0.771, 5.885], [4.541, 2.48, 7.02], [5.128, 10.182, 6.05], [4.074, 6.557, 13.934], [9.938, 2.63, 12.037], [7.577, 1.015, 15.876], [9.735, 7.284, 12.072], [6.984, 5.412, 9.852], [4.906, 8.563, 11.943], [4.137, 3.064, 12.571], [3.671, 2.993, 11.021], [1.578, 6.346, 12.945], [2.347, 10.496, 7.321], [8.94, 1.889, 15.964], [4.578, 6.407, 7.8], [9.947, 4.78, 9.675], [10.262, 3.97, 11.062], [6.152, 6.704, 10.359], [0.441, 1.484, 11.538], [7.896, 7.128, 7.968], [5.435, 1.147, 6.732], [3.135, 2.264, 6.224], [9.962, 4.317, 7.012], [7.578, 8.762, 12.59], [4.354, 2.448, 8.626], [2.32, 7.533, 7.71], [6.473, 6.124, 6.042], [8.878, 5.3, 6.289], [1.109, 0.936, 5.204], [4.135, 8.238, 9.493], [0.96, 6.769, 8.185], [9.624, 3.639, 8.459], [4.681, 8.892, 6.935], [5.628, 5.337, 7.192], [1.928, 1.844, 9.14], [3.78, 10.468, 5.126], [9.789, 9.79, 11.857], [6.799, 8.271, 15.149], [0.89, 10.066, 9.708], [6.172, 5.394, 22.649], [7.427, 1.892, 24.23], [1.017, 1.879, 20.427], [9.09, -0.047, 19.175], [8.895, 5.396, 22.836], [6.173, 1.892, 22.648], [6.135, 0.143, 24.605], [6.331, 9.101, 20.632], [6.133, 7.149, 24.605], [4.62, 1.946, 19.088], [9.98, 5.737, 14.929], [7.454, 0.014, 17.167], [0.88, 3.644, 24.597], [10.011, 7.144, 23.123], [1.752, 8.264, 15.296], [1.998, 1.573, 18.504], [7.375, 0.487, 20.121], [6.11, 8.927, 17.128], [3.728, 0.149, 19.055], [7.429, 8.891, 24.23], [10.184, 0.176, 20.898], [3.647, 1.895, 22.845], [6.176, 8.889, 22.647], [10.01, 3.644, 23.122], [0.881, 0.144, 24.598], [10.454, 8.833, 19.077], [8.897, 8.893, 22.837], [5.408, 7.178, 20.924], [10.212, 5.227, 18.883], [4.759, 7.147, 23.135], [4.642, 7.565, 16.818], [8.577, 7.142, 24.653], [3.322, 3.644, 24.657], [10.282, 7.129, 20.945], [6.134, 3.646, 24.606], [4.922, 3.688, 21.052], [8.574, 3.644, 24.649], [2.172, 8.893, 24.23], [2.158, 3.584, 20.212], [0.88, 7.144, 24.598], [5.004, 5.183, 18.775], [10.134, 7.208, 17.174], [6.095, 5.272, 20.546], [4.969, 0.166, 20.958], [3.995, 1.295, 15.553], [0.923, 5.388, 22.641], [10.208, 3.518, 21.02], [2.173, 5.392, 24.229], [7.429, 5.394, 24.23], [7.476, 3.587, 21.017], [5.215, 9.01, 18.979], [4.489, 0.001, 17.039], [10.01, 0.145, 23.124], [3.645, 8.897, 22.844], [3.321, 0.145, 24.66], [3.646, 5.396, 22.843], [0.92, 1.892, 22.643], [8.576, 0.143, 24.652], [4.761, 0.145, 23.136], [7.831, 5.678, 19.629], [0.59, 1.693, 16.989], [1.307, 8.776, 20.545], [9.149, 7.117, 19.08], [4.762, 3.647, 23.133], [2.456, 7.106, 20.407], [6.138, 2.077, 20.444], [7.598, 7.666, 17.671], [0.922, 8.889, 22.642], [8.893, 1.893, 22.836], [2.174, 1.894, 24.229], [3.319, 7.144, 24.658], [8.797, 3.783, 19.544], [2.512, 8.929, 18.519], [2.423, 5.521, 17.96], [7.656, 4.857, 16.277], [10.144, -0.044, 17.267], [8.128, 8.668, 19.963], [7.648, 0.167, 14.471], [9.29, 8.522, 14.605], [1.747, 9.684, 12.308], [9.913, 1.969, 18.965], [8.368, 6.83, 15.866], [10.176, 5.38, 12.845], [1.177, 5.391, 20.514], [2.041, 1.06, 15.824], [4.095, 3.148, 16.6], [3.714, 6.296, 11.309], [7.131, 2.948, 18.641], [5.764, 3.128, 12.849], [3.752, 7.023, 18.665], [9.042, 3.763, 15.105], [3.896, 10.278, 12.363], [6.074, 3.723, 17.007], [0.656, 8.24, 13.539], [10.795, 3.575, 16.449], [0.956, 8.901, 17.08], [0.735, 5.482, 16.849], [6.262, 1.957, 15.726], [3.401, 3.649, 18.546], [4.326, 10.027, 14.412], [3.847, 8.163, 15.034], [2.268, 0.105, 20.576]]}, "run_times": ["melt and quench of 2 cells with the learned potential PET-MAD, 64 runs (174 atoms): 3,226 to 5,689 s each on 4 vCPUs (AMD EPYC, Intel Xeon).", "r²SCAN relaxation, 127 runs (174 atoms): 132 to 1,174 s each on 16 vCPUs (AMD EPYC, Intel Xeon).", "HSE06 single point, 4 runs (174 atoms): 539 to 1,012 s each on 16 vCPUs (AMD EPYC, Intel Xeon)."]}